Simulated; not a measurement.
{"material": "amorphous Sb₁₆Te₇₆Se₈", "nominal_atomic_percent": {"Sb": 16.0, "Se": 8.0, "Te": 76.0}, "how_its_cells_were_made": "A learned potential (a NEP) cooled 6 melts of about 100 atoms (starting temperature 1200 K) at 0.7 to 2.1 K/ps, under 0.3 GPa, and another, PET-MAD, annealed them. VASP, in r²SCAN+rVV10 without spin, then relaxed each glass's atoms and volume at 0 K. The melts were cooled under a load, which was chosen to bring six trial glasses near their measured densities. So fast a quench leaves more disorder than a real glass has, and the composition may really crystallise or unmix.", "cell": "Number 5 of 6. One cell's values scatter about the glass's.", "atoms_in_the_cell": {"Sb": 16, "Se": 8, "Te": 76}, "structure": {"method": "A learned potential's quench, last relaxed in r²SCAN+rVV10 by our DFT code.", "cubic_cell_side_angstrom": 15.257, "positions_angstrom": {"Sb": [[0.24, 13.15, 7.4], [10.16, 12.67, 5.54], [6.82, 4.13, 11.23], [12.06, 1.43, 6.56], [9.2, 8.72, 4.77], [4.02, 11.55, 1.06], [8.1, 10.39, 8.3], [0.98, 11.5, 11.01], [8.92, 2.81, 8.46], [13.13, 7.56, 2.1], [9.34, 14.05, 9.46], [3.12, 5.38, 0.25], [13.98, 9.55, 8.2], [7.3, 6.48, 7.93], [12.93, 4.6, 5.0], [13.53, 13.94, 2.97]], "Se": [[0.16, 10.66, 6.25], [11.44, 6.52, 3.78], [12.65, 14.05, 5.47], [11.62, 4.17, 7.21], [10.36, 11.86, 8.42], [8.75, 5.38, 10.06], [10.28, 10.05, 11.7], [7.11, 1.8, 10.05]], "Te": [[6.57, 7.21, 4.93], [7.63, 11.03, 5.08], [13.26, 11.8, 13.08], [11.37, 14.51, 1.25], [4.62, 7.32, 1.79], [13.38, 8.37, 13.07], [14.76, 2.06, 5.97], [12.35, 0.27, 9.22], [14.75, 5.32, 12.45], [0.51, 14.25, 0.72], [0.67, 14.91, 11.72], [6.99, 7.06, 0.13], [9.5, 12.78, 2.59], [10.23, 10.29, 1.13], [14.1, 1.96, 2.94], [9.7, 0.71, 12.91], [2.97, 5.61, 5.9], [10.03, 8.2, 7.47], [7.8, 9.75, 15.03], [5.19, 12.76, 12.62], [14.45, 5.37, 0.92], [7.56, 14.38, 0.31], [3.79, 13.06, 5.12], [11.54, 2.3, 11.33], [2.07, 8.36, 6.04], [1.47, 5.05, 3.61], [10.87, 4.51, 13.2], [8.14, 1.3, 1.96], [3.81, 6.38, 12.93], [14.4, 6.98, 6.49], [9.97, 13.33, 12.13], [5.23, 13.48, 2.8], [14.92, 11.33, 0.06], [3.41, 3.35, 12.25], [13.6, 4.81, 9.97], [4.02, 9.0, 14.28], [9.12, 6.22, 1.8], [6.25, 0.47, 13.48], [4.91, 9.5, 8.63], [1.58, 8.11, 2.93], [13.22, 1.64, 0.15], [4.3, 3.19, 3.55], [7.93, 4.87, 4.14], [11.37, 7.78, 15.01], [3.47, 1.99, 6.04], [3.03, 3.46, 9.55], [8.2, 3.87, 13.73], [1.91, 15.14, 5.19], [11.75, 8.05, 10.85], [2.94, 13.4, 14.34], [1.71, 11.05, 2.58], [13.17, 11.01, 2.64], [5.38, 3.53, 0.58], [0.79, 8.84, 10.01], [11.22, 3.53, 0.78], [8.86, 0.47, 6.58], [6.84, 3.87, 6.82], [4.67, 9.65, 5.83], [11.84, 10.42, 5.18], [6.35, 14.37, 6.77], [4.05, 1.0, 15.14], [7.9, 9.53, 11.07], [2.62, 12.64, 8.86], [0.84, 7.56, 0.12], [11.19, 2.56, 3.7], [3.07, 0.59, 9.3], [3.97, 10.33, 11.78], [0.2, 0.7, 9.09], [0.85, 3.11, 13.45], [6.3, 1.23, 3.98], [13.42, 14.58, 12.73], [6.61, 12.97, 9.21], [0.52, 5.22, 8.13], [4.62, 6.77, 9.02], [1.48, 1.43, 1.85], [13.82, 12.23, 9.56]]}}, "density": {"method": "The volume that VASP's r²SCAN+rVV10 gave after the learned potential's quench.", "known_error": "It was about 4% under the measured density in 32 chalcogenide glasses and films.", "g_per_cm3": 5.74}, "thermal_conductivity": {"method": "Calculated by the harmonic theory of Allen and Feldman, in r²SCAN+rVV10 without spin, by our plane-wave PAW DFT code. That relaxed the cell's atoms again at its volume, to 0.003 eV/Å, and found its force constants by perturbation theory, at 300 eV and Γ. They were interpolated to 4×4×4 wavevectors. The long-ranged forces of the Born charges are left out in this cell, where the filled and empty levels at that k-point, which may be a defect's, lie within 0.5 eV, and the levels there are smeared by 0.05 eV. A mode's diffusivity sums its couplings to the others by the heat flux, and we gave that sum's delta function a Gaussian's standard deviation of 0.26 meV, which is four spacings of the lower half of the modes. The modes have Bose–Einstein statistics, and the structure is frozen at every temperature. Anharmonicity, the long free paths of sound waves, any electrons' heat and a film's interfaces are left out.", "known_error": "It usually reads low, and it failed its check on changes. For about 35 chalcogenide glasses and films at room temperature, it gave a median of about 0.75 of the measured value, and 0.6 to 1.15 for eight in ten. Most bulk selenides read about 0.7, as did Ge₂Sb₂Te₅, the best-measured film, while one laboratory's films and two Te-rich glasses mostly read high. It followed the changes among bulk Ge–Ga–Se glasses, but among like tellurides it did worse than assuming none. Other temperatures are unchecked, and many such glasses soften or crystallise below 600 K.", "cautions": ["Some of these results are doubtful; see the notes after them."], "at_300_k_w_per_m_k": 0.154, "along_x_y_and_z_at_300_k_w_per_m_k": [0.136, 0.159, 0.167], "by_temperature_w_per_m_k": {"100 K": 0.145, "150 K": 0.15, "200 K": 0.152, "250 K": 0.153, "300 K": 0.154, "400 K": 0.155, "500 K": 0.155, "600 K": 0.155}, "notes_on_the_results": {"cautions": ["In this cell, some interpolated modes away from Γ are imaginary, and are left out."]}}, "notes_on_the_results": {"remarks": ["3 of the 6 melts showed Bragg peaks at first, and ended amorphous only when cooled again, faster."]}, "run_times": ["r²SCAN+rVV10 relaxation, perturbation theory and Allen–Feldman sums in our DFT code (100 atoms): 3,425 s on 16 vCPUs (AMD EPYC)."]}